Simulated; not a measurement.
{"formula": "Sc2GeO5", "space_group": "C2/c", "property": "elastic stiffness", "method": {"name": "r²SCAN, from the stresses under strains of about 1% with the atoms relaxed, at 0 K", "program": "dft", "known_error": "In our tests of r²SCAN on semiconductors and insulators without moments, the bulk modulus was typically 6% from the measured one (167 crystals), and the shear modulus 4%, mostly too high (57)."}, "notes": ["The constants are the independent ones, in Voigt's notation, with x along a and y in the plane of a and b.", "The first three moduli are a polycrystal's, as Hill's means of Reuss's and Voigt's bounds, and they give the sound speeds and the Debye temperature. The hydrostatic bulk modulus is a single crystal's, in the limit of zero pressure. The minimum conductivity is Cahill's estimate of what vibrations alone would carry in the same solid fully disordered, at high temperature, and isn't the crystal's.", "An elastically stable crystal can still have unstable vibrations.", "The remaining notes are on the crystal's structure and ground state.", "A crystal with this formula and space group has been made, but this one began from another, predicted structure, and needn't have the same arrangement of atoms.", "The gap in r²SCAN is typically 20 to 30% too narrow, by our tests."], "structure": {"cell": {"a": 13.959, "b": 6.533, "c": 10.139, "beta": 120.41}, "sites": [["Sc", "8f", 0.0476, 0.2521, -0.0041], ["Sc", "8f", 0.1384, 0.3808, 0.3477], ["Ge", "8f", 0.1824, 0.1022, 0.8117], ["O", "8f", 0.0108, 0.4025, 0.3894], ["O", "8f", 0.0748, 0.0344, 0.6302], ["O", "8f", 0.131, 0.3058, 0.8701], ["O", "8f", 0.1981, 0.3346, 0.1933], ["O", "8f", 0.2028, 0.0902, 0.4412]], "relaxed_in": "r²SCAN", "starting_structure": "a calculated one from the Alexandria database"}, "values": {"bulk_modulus_GPa": 129, "shear_modulus_GPa": 58.0, "young_modulus_GPa": 151, "poisson_ratio": 0.3, "elastically_stable": true, "elastic_constants_GPa": {"C11": 243, "C12": 106, "C13": 109, "C22": 217, "C23": 60.2, "C33": 179, "C44": 62.1, "C55": 71.9, "C66": 47.3, "C15": -17.6, "C25": -5.0, "C35": 9.9, "C46": 12.4}, "density_g_per_cm3": 4.04, "hydrostatic_bulk_modulus_GPa": 125, "bulk_modulus_bounds_GPa": [125, 132], "shear_modulus_bounds_GPa": [55.5, 60.5], "universal_anisotropy_index": 0.51, "bulk_over_shear_modulus": 2.22, "young_moduli_along_x_y_z_GPa": [146, 170, 125], "linear_compressibilities_along_x_y_z_per_TPa": [1.02, 3.02, 3.95], "longitudinal_sound_speed_km_per_s": 7.14, "transverse_sound_speed_km_per_s": 3.79, "mean_sound_speed_km_per_s": 4.23, "debye_temperature_K": 544, "minimum_lattice_thermal_conductivity_W_per_m_K": 1.5}, "ground_state": {"method": "r²SCAN", "program": "dft", "energy_above_hull_meV_per_atom": 44, "magnetic_order": "none"}, "notes_on_the_results": {"notes": ["The remaining notes are on the crystal's structure and ground state.", "The crystal lies 44 meV per atom above another structure of this formula, one from the Materials Project in space group C2/c too but with its atoms arranged differently."]}, "run_times": {"this_property": ["r²SCAN relaxation in a fixed cell for the elastic constants, 9 runs (32 atoms, 60 k-points): from 20 s to 81 s (both of those: 5 steps) on 16 vCPUs, summing to 5.2 min."]}}